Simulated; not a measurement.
{"formula": "Cu5AsBr12", "space_group": "C2/m", "property": "altermagnetism and spin splitting", "method": {"name": "r²SCAN+U+rVV10 (U = 3 eV on Cu)", "program": "dft", "known_error": "Its classing of a given order agreed with a second analysis for all 137 antiferromagnets in our tests, so it is as sure as the calculated order and structure."}, "notes": ["These values belong to the calculated collinear order, which may well not be the real one, and another order would have others.", "In the calculated order, spins are parallel out to 3.56 Å, and opposed in all of the Cu2–Cu2 pairs at 3.57 Å and in none of the Cu3–Cu3 pairs at 3.73 Å. An element's sites are numbered as they come in the structure. The real crystal's pattern can be another.", "The remaining notes are on the crystal's structure and ground state.", "In our tests on five chlorides and bromides, the gap in r²SCAN with a U was up to 1.5 eV too narrow.", "r²SCAN+U+rVV10 can choose the wrong magnetic order, or give one to a crystal that really has none."], "caution": "The crystal's structure or ground state is in some doubt; see the notes after the results.", "values": {"is_altermagnet": false, "largest_spin_moment_within_a_sphere_μB": 0.47}, "structure": {"cell": {"a": 6.871, "b": 10.69, "c": 12.611, "beta": 103.15}, "sites": [["Cu", "2a", 0, 0, 0], ["Cu", "4g", 0, 0.3328, 0], ["Cu", "4h", 0, 0.1747, 0.5], ["As", "2d", 0, 0.5, 0.5], ["Br", "4i", 0.112, 0, 0.39], ["Br", "4i", 0.3322, 0, 0.8809], ["Br", "8j", 0.088, 0.3272, 0.3711], ["Br", "8j", 0.1673, 0.1668, 0.1189]], "relaxed_in": "r²SCAN+U+rVV10 (U = 3 eV on Cu)", "starting_structure": "a calculated one from the Alexandria database"}, "ground_state": {"method": "r²SCAN+U+rVV10", "program": "dft", "energy_above_hull_meV_per_atom": 29, "magnetic_order": "antiferromagnetic"}, "notes_on_the_results": {"notes": ["It isn't an altermagnet, since a translation takes one spin's atoms to the other's, which makes the two spins' bands the same at every k-point. None of the orders that were searched is one.", "The remaining notes are on the crystal's structure and ground state.", "The crystal's relaxation moved far from the starting structure."]}}